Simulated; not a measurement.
{"material": "amorphous SiO₂/largely crystalline HfO₂ with an oxide layer of 50% Pm and 50% Zr, at 3.6×10¹⁴ cations/cm²", "family": "thinner and thicker dipole layers between amorphous silica and largely crystalline hafnia", "design": {"dopant": "Pm", "codopant": "Zr", "share": 50, "cations": 4}, "added_cations_1e14_per_cm2": {"Pm": 1.81, "Zr": 1.81}, "method": "Learned potentials made this structure. NEP89 quenched the two films, and PET-MAD relaxed them, and then, with every mass set to 25 u, melted the middle of the stack at 5000 K, held it at 3200 K for 4.5 ps, cooled it to 1400 K in 9 ps and then to 100 K, and relaxed it. r²SCAN in our DFT code at 500 eV (PAW, Γ point, dipole correction) then relaxed it for up to 12 steps, towards 0.12 eV/Å. Atoms tagged 0 stayed where the potentials put them, and those tagged 2 moved as one body. The undoped stacks' and crystalline oxides' values were calculated beforehand in our DFT code, with the same PAW files. A threshold shift is the vacuum step of a blank, which is the same stack with a layer of HfO₂, less this stack's. The learned potential is poor for open 4f shells, so it melted La in place of Pm, and only the DFT relaxation tells the two apart. There Pm is trivalent, with its 4f electrons held in the core, so their levels are left out of the gap. The blank's layer has as many cations as this one. What HSE06 adds to the blank is taken from a blank with eight. No cell was tested for whether bonds still join the silica to the hafnia.", "check_against_measurements": "At this dose the method failed its check. With La, Al and Y, mean shifts from the blank were 0.165 V off, where predicting no shift gives 0.166, though the three came out in the measured order. From the stack with no layer, which wasn't the check's zero, they were 0.05 V off. The measured values were interpolated or scaled from other doses, and the other elements and quantities are unchecked at this one. No measured shift was compared for Pm. No measured shift was compared for Zr.", "limits": "There is no silicon channel, gate metal or fixed charge, and the layer was put at the interface by hand. The potentials have no explicit long-range electrostatics. PET-MAD's energies favour large dipoles more than r²SCAN's do, so it probably exaggerates differences between layers. The slab's free faces can set its gap. The melt's height is fixed by an assumed volume for each oxide, which the added thickness mostly repeats.", "note": "This is one small glass. Its step scatters from glass to glass by 0.6 to 1.2 V, depending on the layer, so only the mean of many is a prediction. A state's shares are as our DFT code divides it among the atoms, and another division would give other shares.", "caution": "Some of these results are doubtful; see the notes after them.", "zero_of_the_shifts": "The blank only adds HfO₂ to HfO₂, which should shift nothing, yet its vacuum step lies 0.21 ± 0.05 V from that of the stack with no layer, for an unknown cause. So the zero of these shifts is unsure by about that much, and those from the blank were mostly more negative than the measured ones.", "threshold_shift_of_all_cells_V": {"mean": -0.258, "standard_error": 0.069, "cells": 127, "mean_from_the_stack_with_no_layer": -0.045}, "r2SCAN": {"vacuum_step_hafnia_less_silica_eV": -0.835, "slab_gap_eV": 4.535, "highest_filled_state_shares": {"O": 0.94, "Si": 0.0, "Hf": 0.06, "Zr": 0.0, "Pm": 0.0}, "lowest_empty_state_shares": {"O": 0.4, "Si": 0.0, "Hf": 0.59, "Zr": 0.01, "Pm": 0.0}, "threshold_shift_V": 0.15, "largest_force_left_eV_per_angstrom": 0.084, "dopants": {"Pm": {"effective_coordination_number": 4.83, "oxygen_bond_angstrom": 2.34, "share_of_its_oxygens_on_Si": 0.5, "share_of_its_oxygens_on_Hf": 0.7}, "Zr": {"effective_coordination_number": 5.2, "oxygen_bond_angstrom": 2.08, "share_of_its_oxygens_on_Si": 0.42, "share_of_its_oxygens_on_Hf": 0.67}}, "Si_O_Si_bridges": 42, "oxygens_on_one_Si": 12, "O_O_bonds": 0}, "structure_from_the_learned_potentials": {"cell_angstrom": [10.5, 10.5, 28.0], "elements": "O O O Si O Si Si Si O O O O O O Si O Si Si O O O O O O Si O Si O O Si Si Si O Si O O O Si Si O O O O O O O O Si O O O Si O Si O O O O O O Si O Si O Si O Si O Si O Si O O O O O O O Hf O O O O O O Hf Hf Hf O Hf O Hf O O Hf O O O O O O O O O O Hf O O Hf O O O O Hf O Hf Hf O O O O Hf O Hf O O Hf O O O Hf Hf O O Hf Hf Hf Hf O Hf Hf O O Hf O O Zr Pm Pm O O O O Zr O", "tags": "10100011111111100111100011000101010111110011101110101110000000100111000011211211212212221111122212121121122211221111222221211221111121222221222111111111111", "positions_angstrom": [[10.128, 8.978, 12.683], [4.009, 0.845, 5.85], [1.669, 2.661, 14.106], [4.506, 9.771, 5.965], [3.148, 3.468, 6.317], [2.521, 4.906, 6.914], [3.626, 4.874, 9.852], [8.327, 3.043, 9.117], [5.451, 1.487, 10.716], [0.795, 7.976, 14.93], [9.904, 1.994, 12.825], [3.058, 1.275, 15.748], [5.006, 5.519, 10.412], [2.344, 5.312, 10.676], [8.5, 1.902, 12.001], [4.399, 2.02, 8.21], [7.486, 9.611, 6.156], [5.208, 2.527, 9.502], [3.6, 10.17, 18.228], [3.382, 10.238, 10.877], [8.181, 0.365, 11.614], [7.993, 0.663, 6.015], [10.472, 0.589, 6.4], [8.596, 8.468, 5.742], [4.975, 0.01, 11.098], [8.516, 7.072, 12.457], [9.773, 7.464, 6.298], [3.448, 8.718, 5.254], [9.188, 4.302, 8.427], [2.33, 2.752, 15.549], [3.411, 1.947, 6.912], [9.866, 7.588, 11.819], [0.634, 7.739, 5.408], [0.27, 3.194, 13.471], [2.069, 1.305, 7.571], [9.043, 9.6, 17.101], [2.184, 8.647, 12.623], [0.936, 8.97, 13.648], [2.658, 8.769, 11.073], [8.655, 2.854, 10.678], [2.666, 6.396, 6.206], [0.243, 10.16, 8.795], [9.464, 8.211, 10.339], [4.004, 3.362, 10.171], [0.697, 4.113, 12.231], [9.349, 5.873, 6.225], [5.893, 9.675, 9.997], [2.257, 10.368, 15.517], [1.504, 8.381, 9.996], [8.902, 1.745, 8.293], [6.666, 3.137, 9.033], [9.834, 4.478, 6.939], [3.828, 7.732, 10.805], [1.64, 5.413, 12.126], [0.574, 6.611, 11.869], [1.863, 9.152, 7.094], [10.144, 7.732, 7.875], [6.03, 9.548, 5.383], [9.42, 3.087, 6.134], [0.948, 4.583, 7.088], [9.185, 1.55, 6.693], [3.348, 5.159, 8.271], [5.259, 7.089, 10.453], [7.209, 9.273, 7.719], [2.166, 7.961, 5.98], [7.345, 2.455, 13.007], [0.089, 8.598, 9.202], [2.563, 5.72, 13.383], [1.078, 0.036, 7.455], [4.611, 9.432, 7.563], [5.838, 8.989, 8.517], [5.655, 7.423, 8.906], [8.059, 4.81, 18.152], [3.474, 9.323, 15.357], [1.718, 4.401, 22.694], [5.611, 0.962, 15.153], [8.753, 1.248, 15.483], [4.156, 0.892, 22.744], [7.184, 2.231, 14.962], [9.164, 2.867, 17.45], [1.753, 2.654, 20.737], [3.696, 2.365, 18.119], [1.716, 0.901, 22.69], [6.969, 7.895, 22.695], [0.787, 0.957, 18.959], [5.594, 4.395, 21.221], [0.346, 4.398, 21.218], [8.262, 6.144, 22.318], [0.249, 5.944, 17.023], [7.468, 2.782, 18.644], [8.215, 7.598, 18.234], [1.493, 6.143, 18.616], [6.133, 9.607, 16.836], [4.159, 4.394, 22.745], [5.594, 0.893, 21.222], [9.407, 0.897, 22.746], [1.296, 10.447, 14.219], [1.755, 9.646, 20.736], [1.168, 2.679, 16.717], [9.41, 4.396, 22.744], [3.432, 3.922, 15.722], [0.399, 7.932, 19.036], [9.725, 2.649, 20.928], [7.431, 4.212, 15.3], [5.882, 8.029, 19.16], [8.26, 9.644, 22.32], [9.73, 9.649, 20.931], [4.477, 2.644, 20.931], [9.829, 0.966, 17.16], [7.354, 8.89, 14.071], [7.004, 6.146, 20.735], [9.728, 6.146, 20.925], [5.142, 7.438, 14.601], [4.62, 4.144, 17.423], [2.527, 7.632, 17.706], [9.187, 4.618, 16.353], [8.259, 2.646, 22.321], [4.479, 9.643, 20.928], [7.005, 9.64, 20.737], [6.969, 4.398, 22.691], [1.718, 7.894, 22.688], [7.301, 9.523, 18.509], [1.755, 6.142, 20.732], [9.71, 7.744, 16.816], [8.57, 6.585, 15.746], [4.479, 6.144, 20.928], [0.343, 0.899, 21.221], [5.953, 0.84, 19.027], [1.182, 10.141, 16.753], [5.418, 5.916, 17.03], [1.895, 9.439, 18.572], [1.82, 2.818, 18.664], [9.41, 7.894, 22.741], [8.398, 0.886, 18.66], [0.346, 7.895, 21.216], [5.597, 7.893, 21.221], [3.01, 6.143, 22.317], [3.009, 2.645, 22.319], [4.159, 7.893, 22.745], [6.694, 6.253, 18.569], [3.01, 9.642, 22.319], [7.002, 2.644, 20.738], [6.966, 0.894, 22.691], [5.568, 9.42, 14.807], [6.293, 7.482, 11.595], [10.034, 4.022, 14.644], [7.479, 9.084, 12.135], [6.995, 6.223, 14.03], [3.052, 6.79, 15.318], [2.922, 4.755, 18.321], [0.548, 4.327, 19.163], [5.787, 4.316, 19.144], [5.522, 9.996, 12.547], [4.881, 0.838, 17.302], [6.175, 2.651, 17.061]]}, "structure_after_r2SCAN": {"cell_angstrom": [10.5, 10.5, 28.0], "elements": "O O O Si O Si Si Si O O O O O O Si O Si Si O O O O O O Si O Si O O Si Si Si O Si O O O Si Si O O O O O O O O Si O O O Si O Si O O O O O O Si O Si O Si O Si O Si O Si O O O O O O O Hf O O O O O O Hf Hf Hf O Hf O Hf O O Hf O O O O O O O O O O Hf O O Hf O O O O Hf O Hf Hf O O O O Hf O Hf O O Hf O O O Hf Hf O O Hf Hf Hf Hf O Hf Hf O O Hf O O Zr Pm Pm O O O O Zr O", "tags": "10100011111111100111100011000101010111110011101110101110000000100111000011211211212212221111122212121121122211221111222221211221111121222221222111111111111", "positions_angstrom": [[10.083, 9.024, 12.581], [4.009, 0.845, 5.85], [1.732, 2.762, 13.905], [4.506, 9.771, 5.965], [3.148, 3.468, 6.317], [2.521, 4.906, 6.914], [3.626, 4.88, 9.85], [8.321, 3.052, 9.096], [5.452, 1.505, 10.688], [0.75, 8.136, 14.824], [9.926, 1.996, 12.741], [3.107, 1.415, 15.551], [5.016, 5.512, 10.396], [2.372, 5.368, 10.67], [8.516, 1.908, 11.931], [4.399, 2.02, 8.21], [7.486, 9.611, 6.156], [5.208, 2.552, 9.487], [3.65, 10.282, 18.012], [3.374, 10.247, 10.807], [8.193, 0.383, 11.508], [7.993, 0.663, 6.015], [10.472, 0.589, 6.4], [8.596, 8.468, 5.742], [4.956, 0.039, 11.056], [8.487, 7.092, 12.416], [9.773, 7.464, 6.298], [3.448, 8.718, 5.254], [9.188, 4.302, 8.427], [2.4, 2.901, 15.345], [3.411, 1.947, 6.912], [9.821, 7.602, 11.765], [0.634, 7.739, 5.408], [0.285, 3.229, 13.331], [2.069, 1.305, 7.571], [9.128, 9.744, 16.922], [2.152, 8.678, 12.55], [0.9, 9.094, 13.519], [2.654, 8.779, 11.01], [8.673, 2.893, 10.643], [2.666, 6.396, 6.206], [0.243, 10.16, 8.795], [9.417, 8.236, 10.291], [3.99, 3.366, 10.164], [0.64, 4.162, 12.08], [9.349, 5.873, 6.225], [5.896, 9.686, 9.986], [2.281, 10.533, 15.31], [1.504, 8.372, 9.942], [8.902, 1.745, 8.293], [6.664, 3.151, 9.002], [9.834, 4.478, 6.939], [3.823, 7.735, 10.782], [1.589, 5.462, 12.077], [0.539, 6.653, 11.759], [1.863, 9.152, 7.094], [10.144, 7.732, 7.875], [6.03, 9.548, 5.383], [9.42, 3.087, 6.134], [0.948, 4.583, 7.088], [9.185, 1.55, 6.693], [3.348, 5.159, 8.271], [5.253, 7.082, 10.45], [7.209, 9.273, 7.719], [2.166, 7.961, 5.98], [7.334, 2.46, 12.885], [0.077, 8.604, 9.189], [2.429, 5.797, 13.378], [1.078, 0.036, 7.455], [4.611, 9.432, 7.563], [5.838, 8.989, 8.517], [5.655, 7.423, 8.906], [8.101, 4.954, 17.955], [3.453, 9.444, 15.132], [1.809, 4.587, 22.491], [5.616, 1.07, 15.012], [8.721, 1.357, 15.323], [4.248, 1.078, 22.541], [7.169, 2.366, 14.836], [9.203, 3.025, 17.24], [1.844, 2.841, 20.534], [3.748, 2.54, 17.933], [1.808, 1.087, 22.487], [7.061, 8.082, 22.492], [0.861, 1.129, 18.756], [5.686, 4.582, 21.018], [0.437, 4.584, 21.015], [8.354, 6.33, 22.115], [0.233, 6.098, 16.84], [7.511, 2.931, 18.441], [8.262, 7.746, 17.982], [1.512, 6.317, 18.409], [6.184, 9.757, 16.678], [4.251, 4.58, 22.542], [5.685, 1.08, 21.018], [9.498, 1.083, 22.543], [1.285, 10.582, 14.03], [1.846, 9.832, 20.533], [1.243, 2.849, 16.515], [9.501, 4.582, 22.541], [3.518, 4.055, 15.514], [0.494, 8.113, 18.876], [9.817, 2.835, 20.725], [7.448, 4.379, 15.068], [5.958, 8.196, 18.961], [8.352, 9.83, 22.117], [9.822, 9.835, 20.728], [4.569, 2.83, 20.728], [9.86, 1.129, 16.956], [7.364, 8.958, 13.981], [7.096, 6.333, 20.532], [9.82, 6.333, 20.722], [5.102, 7.56, 14.456], [4.673, 4.322, 17.221], [2.49, 7.787, 17.391], [9.197, 4.771, 16.151], [8.351, 2.832, 22.118], [4.57, 9.829, 20.725], [7.097, 9.827, 20.534], [7.06, 4.584, 22.488], [1.81, 8.081, 22.485], [7.39, 9.66, 18.302], [1.847, 6.329, 20.529], [9.769, 7.895, 16.522], [8.595, 6.734, 15.504], [4.571, 6.33, 20.725], [0.435, 1.086, 21.018], [6.014, 1.048, 18.836], [1.22, 10.336, 16.55], [5.504, 6.072, 16.797], [1.916, 9.628, 18.362], [1.876, 3.005, 18.456], [9.502, 8.08, 22.538], [8.457, 1.044, 18.456], [0.438, 8.081, 21.013], [5.689, 8.079, 21.018], [3.102, 6.329, 22.114], [3.1, 2.832, 22.116], [4.25, 8.079, 22.542], [6.758, 6.422, 18.362], [3.102, 9.829, 22.116], [7.094, 2.831, 20.535], [7.058, 1.081, 22.488], [5.573, 9.529, 14.675], [6.27, 7.488, 11.599], [10.078, 4.061, 14.512], [7.477, 9.12, 12.048], [6.958, 6.38, 13.981], [3.053, 7.016, 15.161], [2.962, 4.951, 18.079], [0.605, 4.507, 18.96], [5.828, 4.492, 18.938], [5.507, 10.036, 12.498], [4.921, 0.997, 17.14], [6.215, 2.822, 16.85]]}, "notes_on_the_results": {"known_limit": "Where our DFT code holds a lanthanide's 4f shell in the core, it uses pslibrary's PAW files with an added f projector. That projector was set by agreement with VASP, so a repeat in VASP isn't wholly independent. "}, "run_times": ["melt and quench of 2 cells with the learned potential PET-MAD, 64 runs (155 atoms): 2,363 to 4,359 s each on 4 vCPUs (AMD EPYC, Intel Xeon).", "r²SCAN relaxation in our DFT code, 127 runs (155 atoms): 109 to 729 s each on 16 vCPUs (AMD EPYC, Intel Xeon).", "HSE06 single point in our DFT code, 4 runs (155 atoms): 402 to 594 s each on 16 vCPUs (AMD EPYC)."]}